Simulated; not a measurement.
{"formula": "TlNiVBr6", "space_group": "C2", "property": "orbital make-up of the electronic states", "method": {"name": "r²SCAN+U+rVV10 (U = 2.4 eV on Ni and 1 eV on V), with Löwdin's projections of the states", "program": "our DFT code", "known_error": "In our tests on eleven compounds of Cr to Ni, VASP's U, which acts on other orbitals than our DFT code's, gave the d states 1 to 9 points more of the valence edge, in one made the lowest empty state another band's, and moved the d states' centre up by up to 0.4 eV and the anion's p down by up to 0.6 in the five where those were compared, while another choice of orbitals often changes a share by 10 to 60% of itself."}, "notes": ["Our DFT code projects the states on free atoms' orbitals, made orthogonal by Löwdin's method, and our own script averages over energy, so counts and shares are approximate.", "A shell's centre is the mean energy of the middle 80% of its filled states, over all its element's atoms, and its marks are the means around their 10% and 90% points. Its count includes its share of the bonds, so a formally empty shell has one too.", "Energies are from the valence-band top, and states are counted down to −12 eV, or −17 for Tl 6s, Tl 6p, V 3d and Br 4p. A shell may have gaps between its marks, so its centre is a mean and needn't be a level. Weight in a distant band can pull a mark far out, and the centre too.", "The U lowers the filled states of the shell that it acts on and raises the empty ones, so these figures depend on its size.", "The shares of the highest filled and the lowest empty state are means over any states that are degenerate with them. Those within 0.3 eV can differ, since a flatter band nearby can outweigh that state.", "The rest of the states lies in shells that aren't named, such as most elements' outer s, or in no orbital, as between the atoms. Most metals' empty p shells aren't projected on, so their neighbours' counts and shares take in part of that weight.", "These states are calculated without spin–orbit coupling, which would split Br 4p and Tl 6p.", "The remaining notes are on the crystal's structure and ground state.", "In our tests on five chlorides and bromides, the gap in r²SCAN with a U was up to 1.5 eV too narrow.", "r²SCAN+U+rVV10 can choose the wrong magnetic order, or give one to a crystal that really has none.", "With a U, an order of the d orbitals can distort a crystal far more than it really does."], "caution": "The crystal's structure or ground state is in some doubt; see the notes after the results.", "values": {"filled_shells": {"Tl 6s": {"electrons_per_atom": 2.0, "centre_eV": -3.46, "lower_mark_eV": -5.1, "upper_mark_eV": -0.4}, "Tl 6p": {"electrons_per_atom": 0.8, "centre_eV": null, "lower_mark_eV": null, "upper_mark_eV": -1.1}, "Ni 3d": {"electrons_per_atom": 8.3, "centre_eV": -3.59, "lower_mark_eV": -5.3, "upper_mark_eV": -1.8}, "V 3d": {"electrons_per_atom": 3.4, "centre_eV": -1.71, "lower_mark_eV": -4.0, "upper_mark_eV": -0.2}, "Br 4p": {"electrons_per_atom": 5.4, "centre_eV": -2.12, "lower_mark_eV": -4.1, "upper_mark_eV": -0.7}}, "shares_within_0.3_eV_of_the_valence_band_top_percent": {"Br 4p": 57, "V 3d": 29, "Tl 6s": 9, "Ni 3d": 3, "Tl 6p": 1, "the rest": 1}, "shares_within_0.3_eV_of_the_conduction_band_bottom_percent": {"V 3d": 82, "Br 4p": 14, "Tl 6p": 1, "Ni 3d": 1, "Tl 6s": 1, "the rest": 1}, "shares_of_the_highest_filled_state_percent": {"Br 4p": 61, "V 3d": 19, "Tl 6s": 14, "Ni 3d": 4, "the rest": 1}, "shares_of_the_lowest_empty_state_percent": {"V 3d": 83, "Br 4p": 12, "Tl 6p": 2, "Tl 6s": 1, "the rest": 2}}, "structure": {"cell": {"a": 6.621, "b": 11.419, "c": 7.147, "beta": 90.71}, "sites": [["Tl", "2a", 0, 0, 0], ["Ni", "2b", 0, 0.6685, 0.5], ["V", "2b", 0, 0.3323, 0.5], ["Br", "4c", 0.1263, 0.5013, 0.7061], ["Br", "4c", 0.1853, 0.8176, 0.7043], ["Br", "4c", 0.1862, 0.1879, 0.7052]], "relaxed_in": "r²SCAN+U+rVV10 (U = 2.4 eV on Ni and 1 eV on V)", "starting_structure": "a calculated one from the Alexandria database"}, "ground_state": {"method": "r²SCAN+U+rVV10", "program": "our DFT code", "energy_above_hull_meV_per_atom": 45, "magnetic_order": "antiferromagnetic"}, "notes_on_the_results": {"notes": ["Part of Tl 6p lies far down, among the s bands, which pull its lower mark down to −14.5 eV, and can pull its centre too, which comes out at −4.93 eV, so neither is given as a value.", "The remaining notes are on the crystal's structure and ground state.", "The crystal's relaxation began in space group P312 with 9 atoms in the primitive cell, and didn't keep that symmetry.", "The electrons with a U may settle in several states, and this is the lowest that a search found in this cell."]}, "run_times": {"this_property": ["Our DFT code, r²SCAN+U+rVV10 single point with density of states (18 atoms, 75 k-points, 400-point k-mesh for the density of states, spin-polarised): 3.1 min on 16 vCPUs (Intel Xeon)."]}}